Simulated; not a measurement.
{"material": "amorphous Sn₇₀In₂₀Zn₁₀ oxide", "nominal_atomic_percent": {"In": 7.14, "O": 64.29, "Sn": 25.0, "Zn": 3.57}, "how_its_cells_were_made": "The learned potential PET-MAD-S 1.6 cooled 6 melts of about 100 atoms (starting temperature 3300 to 3700 K) at 73 to 220 K/ps, with its pressure corrected to DFT's, to 45% of their starting temperature, and then to 300 K in a few ps. VASP, in r²SCAN+rVV10 without spin, then relaxed each glass's atoms and volume at 0 K. Springs kept the hot anions from pairing. So fast a quench leaves more disorder than a real glass has, and the composition may really crystallise or unmix.", "cell": "Number 2 of 6. One cell's values scatter about the glass's.", "atoms_in_the_cell": {"In": 6, "O": 63, "Sn": 25, "Zn": 4}, "structure": {"method": "A learned potential's quench, last relaxed in r²SCAN+rVV10 by our DFT code.", "cubic_cell_side_angstrom": 10.774, "positions_angstrom": {"In": [[6.92, 9.13, 6.06], [9.45, 8.52, 3.6], [9.33, 0.16, 9.07], [3.76, 0.25, 0.52], [7.41, 5.44, 4.1], [10.18, 8.48, 7.0]], "O": [[5.46, 6.04, 3.53], [8.28, 4.63, 8.32], [5.9, 7.47, 7.09], [10.02, 1.14, 3.44], [9.6, 8.52, 1.45], [8.9, 2.76, 1.13], [3.93, 8.39, 2.4], [9.37, 7.07, 8.36], [1.97, 4.52, 4.56], [7.54, 1.15, 9.76], [7.09, 4.99, 6.08], [5.63, 8.67, 4.46], [1.22, 9.62, 2.56], [4.07, 0.49, 2.51], [0.61, 0.93, 8.62], [10.57, 4.39, 6.85], [3.57, 5.76, 6.58], [0.32, 3.64, 2.06], [4.77, 2.1, 0.07], [2.24, 9.87, 10.64], [6.92, 7.04, 9.34], [2.13, 2.08, 3.52], [6.11, 2.57, 7.46], [8.46, 7.6, 5.98], [8.02, 10.18, 4.58], [7.21, 3.68, 3.02], [1.45, 6.3, 8.77], [2.87, 5.78, 2.57], [10.24, 0.46, 0.34], [4.56, 4.08, 8.95], [5.4, 0.64, 4.7], [9.71, 5.91, 10.71], [8.14, 9.31, 10.09], [1.99, 2.08, 0.53], [0.59, 6.83, 6.33], [2.65, 4.52, 0.26], [6.59, 4.09, 0.03], [10.55, 9.74, 4.91], [7.86, 7.28, 3.38], [6.76, 9.55, 2.07], [2.74, 10.57, 4.93], [4.25, 3.31, 2.62], [0.09, 9.23, 9.34], [1.44, 7.51, 0.88], [0.24, 6.97, 3.62], [4.37, 6.95, 10.13], [9.44, 4.62, 4.2], [2.25, 3.4, 8.02], [0.43, 1.45, 5.78], [3.42, 0.86, 8.95], [8.88, 10.13, 7.16], [0.01, 3.45, 9.45], [6.79, 1.27, 1.79], [1.39, 9.21, 6.99], [5.86, 10.04, 7.63], [9.22, 1.94, 7.49], [8.25, 2.28, 5.05], [3.63, 1.92, 6.35], [2.91, 7.55, 4.79], [6.8, 6.84, 1.03], [5.28, 9.77, 10.43], [3.4, 8.57, 8.27], [4.64, 3.89, 5.08]], "Sn": [[9.16, 2.95, 3.08], [2.27, 3.78, 2.25], [3.76, 5.65, 4.48], [2.52, 6.42, 10.41], [1.92, 10.18, 8.67], [6.99, 10.59, 0.35], [7.88, 3.27, 6.81], [8.47, 7.44, 0.03], [7.6, 6.43, 7.47], [5.34, 8.44, 8.85], [6.03, 7.77, 2.61], [10.7, 2.43, 0.42], [3.13, 2.87, 9.8], [5.97, 3.06, 1.56], [1.99, 7.64, 2.84], [9.33, 0.62, 5.59], [4.11, 3.78, 7.04], [3.98, 2.01, 4.33], [10.27, 5.34, 8.87], [4.16, 9.81, 3.87], [0.47, 2.56, 7.49], [2.42, 7.42, 6.9], [0.41, 9.42, 0.6], [1.07, 0.39, 4.04], [0.27, 5.41, 5.02]], "Zn": [[6.39, 2.72, 9.42], [4.84, 0.81, 7.37], [5.82, 5.73, 10.44], [6.83, 0.3, 3.42]]}}, "density": {"method": "The volume that VASP's r²SCAN+rVV10 gave after the learned potential's quench.", "known_error": "It was 4% from the measured density (root mean square) in 45 oxide glasses and dense films.", "g_per_cm3": 6.54}, "thermal_conductivity": {"method": "Calculated by the harmonic theory of Allen and Feldman, in r²SCAN+rVV10 without spin, by our plane-wave PAW DFT code. That relaxed the cell's atoms again at its volume, to 0.003 eV/Å, and found its force constants by perturbation theory, at 500 eV and Γ. They were interpolated to 4×4×4 wavevectors, with the long-ranged forces of the Born charges. A mode's diffusivity sums its couplings to the others by the heat flux, and we gave that sum's delta function a Gaussian's standard deviation of 1.1 meV, which is four spacings of the lower half of the modes. The modes have Bose–Einstein statistics, and the structure is frozen at every temperature. Anharmonicity, the long free paths of sound waves, any electrons' heat and a film's interfaces are left out.", "known_error": "It usually reads low, and it failed its check on films. For about 55 bulk oxide glasses at room temperature, it gave a median 0.8 of the measured value, and 0.65 to 1.1 for eight in ten. About a quarter of those were measured as diffusivities, which we multiplied by our own heat capacities. For 19 oxide and nitride films the median was 0.8 too, but that range was 0.5 to 1.6, and it predicted the changes between one laboratory's films no better than assuming none. In–Zn and In–Ga–Zn oxides read 0.45 to 0.75, and no oxide of Hf or Zr could be checked. Other temperatures are nearly unchecked, and the cold values can be much lower still, as Si₃N₄'s was at 100 K.", "at_300_k_w_per_m_k": 0.755, "along_x_y_and_z_at_300_k_w_per_m_k": [0.743, 0.769, 0.751], "by_temperature_w_per_m_k": {"100 K": 0.411, "150 K": 0.546, "200 K": 0.642, "250 K": 0.708, "300 K": 0.755, "400 K": 0.811, "500 K": 0.843, "600 K": 0.861}}, "dielectric_response": {"method": "Perturbation theory in r²SCAN+rVV10 by our DFT code, on a shifted 2×2×2 mesh, with the ions' part from the harmonic modes at Γ. One soft mode can dominate that part in a cell.", "known_error": "These weren't themselves checked against measurements. In 356 oxide cells both constants were a median 2% above those of a method in VASP, whose static constant erred by about 25% against measured oxides. That one was 1.6 to 1.8 times too high for five of nine films with much La or Zr, and only 0.4 to 0.6 of the four highest measured constants, those of Nb₂O₅, SrTa₂O₆, LaLuO₃ and a bismuth borate.", "electronic_dielectric_constant": 4.34, "static_dielectric_constant": 16.5, "mean_born_charges_e": {"In": 3.39, "O": -2.07, "Sn": 4.04, "Zn": 2.19}}, "notes_on_the_results": {"remarks": ["1 of the 6 melts showed Bragg peaks at first, and ended amorphous only when cooled again, faster."]}, "run_times": ["r²SCAN+rVV10 relaxation, perturbation theory with a field and Allen–Feldman sums in our DFT code (98 atoms): 566 s on 16 vCPUs (AMD EPYC)."]}